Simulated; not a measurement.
{"formula": "Ba5OSe4", "space_group": "I4", "property": "electronic permittivity and Born charges", "method": {"name": "HSE06 perturbation theory, with the ions held, on the structure from r²SCAN+rVV10", "program": "dft", "known_error": "In our tests of HSE06 on 19 crystals without moments, the electronic permittivity was typically 2% from the measured one, and at worst 35% too low."}, "notes": ["The indices and the reflectance, at normal incidence, hold well below the gap and above the vibrations, and the polarisability is by Clausius and Mossotti's relation. A single permittivity is a mean over directions, and the single index and the reflectance follow from the mean electronic permittivity. The principal indices are listed lowest first, and the birefringence is their spread.", "Tensors have x along a and y in the plane of a and b, and a Born tensor is that of the atom at its site's listed position, with a row for each direction of the field. An element's sites are numbered in the structure's order.", "The structure's stability wasn't tested in HSE06.", "The remaining notes are on the crystal's structure and ground state.", "The gap in r²SCAN+rVV10 is typically 20 to 30% too narrow, by our tests."], "structure": {"cell": {"a": 10.071, "c": 6.557}, "sites": [["Ba", "2a", 0, 0, 0], ["Ba", "8c", 0.0894, 0.2741, 0.4414], ["O", "2a", 0, 0, 0.3828], ["Se", "8c", 0.093, 0.3008, 0.9374]], "relaxed_in": "r²SCAN+rVV10", "starting_structure": "a calculated one from the Alexandria database"}, "values": {"electronic_permittivity": 4.57, "refractive_index": 2.14, "principal_refractive_indices": [2.138, 2.138, 2.141], "birefringence": 0.003, "reflectance_below_the_gap": 0.132, "electronic_polarisability_Å3_per_formula_unit": 43.2, "electronic_permittivity_tensor": [[4.57, 0, 0], [0, 4.57, 0], [0, 0, 4.58]], "born_charges_e": [{"site": "Ba1", "mean": 2.45, "tensor": [[2.54, 0.04, 0], [-0.04, 2.54, 0], [0, 0, 2.26]]}, {"site": "Ba2", "mean": 2.56, "tensor": [[2.6, -0.09, 0.04], [-0.08, 2.48, 0.1], [0.04, 0.12, 2.59]]}, {"site": "O", "mean": -2.73, "tensor": [[-2.76, 0, 0], [0, -2.76, 0], [0, 0, -2.67]]}, {"site": "Se", "mean": -2.49, "tensor": [[-2.48, -0.07, 0.03], [-0.06, -2.49, 0.07], [0.02, 0.06, -2.49]]}]}, "ground_state": {"method": "r²SCAN+rVV10", "program": "dft", "energy_above_hull_meV_per_atom": 85, "magnetic_order": "none"}, "run_times": {"this_property": ["HSE06 single point (10 atoms, 3×3×3 k-mesh): 42 s on 16 vCPUs (Intel Xeon).", "HSE06 DFPT permittivity and Born charges with their ground state (10 atoms, 3×3×3 k-mesh, further k-points of its own for the field's response): 1.8 min on 32 vCPUs (Intel Xeon).", "Together these used 67 vCPU-minutes."]}}